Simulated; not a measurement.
{"formula": "Ni9In2Sb", "space_group": "P4/mmm", "property": "electric field gradients and quadrupole couplings", "method": {"name": "r²SCAN", "program": "our DFT code", "known_error": "In our tests on 74 crystals, none a known magnet or with a U, 83 quadrupole couplings lay typically 10% from the measured ones, but small ones can be far off, and in four salts with nearly degenerate d orbitals Fe's Mössbauer splittings were mostly 1.6 to 3 times too large."}, "notes": ["The gradients are for atoms at rest. Vzz is the tensor's principal value of largest size. A coupling is the size of eQVzz/h, for the isotope's tabulated quadrupole moment Q (Stone, IAEA, INDC(NDS)-0833, 2021). A site's number counts its element's sites in the structure's order.", "Spin–orbit coupling is left out, which can move the gradients at and beside In and Sb. In our tests it moved some heavy elements' by next to nothing, and Bi's in Bi₂Se₃ by over half.", "The gradient at Ni1, Ni2, Ni3 and Ni4 is less sure than the known error says. In our repeats of gradients over 0.3 × 10²¹ V/m² that passed our other checks, our DFT code's and VASP's sizes differed by over a quarter at 17 of 48 sites of Ni and 12 of 44 of Ir, against 4% of all others.", "The gradients are those of the magnetic state, whose order, uneven filling of the orbitals or slight distortion can give a site a gradient or an asymmetry that the structure's symmetry forbids. Where it makes a site's atoms differ, the largest is given. An NQR line leaves out the hyperfine field of that order, which would split it."], "caution": "Some of these results are doubtful; see the notes after them.", "structure": {"cell": {"a": 3.691, "c": 11.095}, "sites": [["Ni", "1a", 0, 0, 0], ["Ni", "2e", 0, 0.5, 0.5], ["Ni", "2g", 0, 0, 0.3317], ["Ni", "4i", 0, 0.5, 0.1643], ["In", "2h", 0.5, 0.5, 0.3336], ["Sb", "1c", 0.5, 0.5, 0]], "relaxed_in": "r²SCAN", "starting_structure": "a calculated one from the Alexandria database"}, "values": {"sites": {"Ni1": {"Vzz_1e21_V_per_m2": -5.23, "asymmetry": 0.0, "isotope": "61Ni", "quadrupole_coupling_size_MHz": 20.5, "highest_NQR_line_MHz": 10.2}, "Ni2": {"Vzz_1e21_V_per_m2": 1.15, "asymmetry": 0.45, "isotope": "61Ni", "quadrupole_coupling_size_MHz": 4.51, "highest_NQR_line_MHz": 2.33}, "Ni3": {"Vzz_1e21_V_per_m2": -1.1, "asymmetry": 0.0, "isotope": "61Ni", "quadrupole_coupling_size_MHz": 4.31, "highest_NQR_line_MHz": 2.16}, "Ni4": {"Vzz_1e21_V_per_m2": -3.54, "asymmetry": 0.4, "isotope": "61Ni", "quadrupole_coupling_size_MHz": 13.9, "highest_NQR_line_MHz": 7.11}, "In": {"Vzz_1e21_V_per_m2": 0.16, "asymmetry": 0.0, "isotope": "115In", "quadrupole_coupling_size_MHz": 2.93, "highest_NQR_line_MHz": 0.489}, "Sb": {"Vzz_1e21_V_per_m2": 1.32, "asymmetry": 0.0, "Vzz_axis": "along c", "isotope": "121Sb", "quadrupole_coupling_size_MHz": 17.3, "highest_NQR_line_MHz": 5.2}}}, "ground_state": {"method": "r²SCAN", "program": "our DFT code", "energy_above_hull_meV_per_atom": 50, "magnetic_order": "antiferromagnetic", "kind_of_order_is_decided_in_this_method": false}, "notes_on_the_results": {"notes": ["By Löwdin's projections, Sb's p orbital along the axis of Vzz holds 1.17 electrons, and the two across it 1.20 each on average. These counts move charge from anions to cations, so they compare only between sites with like neighbours, and to about 0.03 electron. In our tests an imbalance of under 0.2 electron followed the gradient poorly.", "At Ni1, Ni2, Ni3, Ni4 and In, a coarser mesh of k-points may change the gradient by up to a quarter, or by 0.04 × 10²¹ V/m² where it is small.", "The remaining notes are on the crystal's structure and ground state.", "The magnetic order is undecided, since the lowest states are too close to rank with confidence. DFT often gives a metal weak moments that the real one lacks, so this one's may not be real."]}, "run_times": {"this_property": ["Our DFT code, r²SCAN single point with electric field gradients, 2 runs (24 atoms, spin-polarised): 2.6 min (392 k-points) and 3.6 min (576 k-points) on 16 vCPUs (AMD EPYC).", "Our DFT code, r²SCAN single point (24 atoms, 392 k-points, spin-polarised): 3.0 min on 16 vCPUs (AMD EPYC).", "Together these used 2.4 vCPU-hours."]}}